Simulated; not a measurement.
{"formula": "V5RhPt4", "space_group": "P4/mmm", "property": "magnetic moments under pressure", "method": {"name": "r²SCAN, from cells of slightly less and more volume with the shape and atoms relaxed, at 0 K", "program": "dft", "known_error": "In our tests of r²SCAN on three strongly magnetic metals, the net moment's fall with pressure was within 12% of the measured one in two of them, but three times too small in YFe₂, and in 29 crystals whose d ln m/d ln V was 1 or more, another meta-GGA found no magnetic order in half, and typically differed by a factor of two in the rest."}, "notes": ["The values leave out spin–orbit coupling.", "The remaining notes are on the crystal's structure and ground state.", "r²SCAN can give a metal moments that are too large, or that the real one lacks, and can choose the wrong order."], "structure": {"cell": {"a": 2.71, "c": 19.15}, "sites": [["V", "1a", 0, 0, 0], ["V", "2g", 0, 0, 0.2023], ["V", "2g", 0, 0, 0.4051], ["Rh", "1d", 0.5, 0.5, 0.5], ["Pt", "2h", 0.5, 0.5, 0.1013], ["Pt", "2h", 0.5, 0.5, 0.3028]], "relaxed_in": "r²SCAN", "starting_structure": "a calculated one from the Alexandria database"}, "values": {"log_moment_slope_with_log_volume": 4.98, "hydrostatic_bulk_modulus_GPa": 221}, "ground_state": {"method": "r²SCAN", "program": "dft", "energy_above_hull_meV_per_atom": 42, "magnetic_order": "antiferromagnetic"}, "notes_on_the_results": {"notes": ["With 2% less and more volume (steps of 0.02 in ln V), and the shape and atoms relaxed, in the same magnetic order, the pressure changes by +4.65 and −4.17 GPa, which is a bulk modulus of 221 GPa. Each 1% of volume changes a by 0.36% and c by 0.27%.", "The integral of the spin density's size, which is 0.57 μB per atom, changes by −10.06% when squeezed and by +9.86% when stretched, so d ln m/d ln V is 4.98."]}, "run_times": {"this_property": ["r²SCAN relaxation in a fixed cell, 5 runs (20 atoms, 324 k-points, spin-polarised): from 36 s (1 step) to 2.9 min (3 steps) on 16 vCPUs, summing to 5.9 min."]}}